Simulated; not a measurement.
{"formula": "Sc4ZnC2Bi", "space_group": "P-6m2", "property": "electric field gradients and quadrupole couplings", "method": {"name": "r²SCAN", "program": "dft", "known_error": "In our tests on 74 crystals, none a known magnet or with a U, 83 quadrupole couplings lay typically 10% from the measured ones, but small ones can be far off, and in four salts with nearly degenerate d orbitals Fe's Mössbauer splittings were mostly 1.6 to 3 times too large."}, "notes": ["The gradients are for atoms at rest. Vzz is the tensor's principal value of largest size. A coupling is the size of eQVzz/h, for the isotope's tabulated quadrupole moment Q (Stone, IAEA, INDC(NDS)-0833, 2021, and for Bi arXiv:2503.19488). A site's number counts its element's sites in the structure's order. The gradients are calculated with harder PAW data than usual, which can change the gradients at elements other than Bi by about a tenth.", "Spin–orbit coupling is left out, which can move the gradients at and beside Bi. In our tests it moved some heavy elements' by next to nothing, and Bi's in Bi₂Se₃ by over half.", "The gradients are those of the magnetic state, whose order, uneven filling of the orbitals or slight distortion can give a site a gradient or an asymmetry that the structure's symmetry forbids. Where it makes a site's atoms differ, the largest is given. An NQR line leaves out the hyperfine field of that order, which would split it.", "The remaining notes are on the crystal's structure and ground state.", "r²SCAN can give a metal moments that are too large, or that the real one lacks, and can choose the wrong order."], "caution": "Some of these results are doubtful; see the notes after them.", "values": {"sites": {"Sc1": {"Vzz_1e21_V_per_m2": 2.2, "asymmetry": 0.0, "isotope": "45Sc", "quadrupole_coupling_size_MHz": 11.7, "highest_NQR_line_MHz": 2.51}, "Sc2": {"Vzz_1e21_V_per_m2": 1.27, "asymmetry": 0.0, "isotope": "45Sc", "quadrupole_coupling_size_MHz": 6.77, "highest_NQR_line_MHz": 1.45}, "Zn": {"Vzz_1e21_V_per_m2": -3.52, "asymmetry": 0.0, "isotope": "67Zn", "quadrupole_coupling_size_MHz": 10.4, "highest_NQR_line_MHz": 3.11}, "C": {"Vzz_1e21_V_per_m2": 0.56, "asymmetry": 0.0}, "Bi": {"Vzz_1e21_V_per_m2": -78.9, "asymmetry": 0.0, "Vzz_axis": "along c", "isotope": "209Bi", "quadrupole_coupling_size_MHz": 805, "highest_NQR_line_MHz": 134}}}, "structure": {"cell": {"a": 3.403, "c": 14.304}, "sites": [["Sc", "2g", 0, 0, 0.3242], ["Sc", "2h", "1/3", "2/3", 0.157], ["Zn", "1a", 0, 0, 0], ["C", "2i", "2/3", "1/3", 0.2437], ["Bi", "1d", "1/3", "2/3", 0.5]], "relaxed_in": "r²SCAN", "starting_structure": "a calculated one from the Open Quantum Materials Database"}, "ground_state": {"method": "r²SCAN", "program": "dft", "energy_above_hull_meV_per_atom": 80, "magnetic_order": "antiferromagnetic", "kind_of_order_is_decided_in_this_method": false}, "notes_on_the_results": {"notes": ["By Löwdin's projections, Bi's p orbital along the axis of Vzz holds 1.47 electrons, and the two across it 1.07 each on average. These counts move charge from anions to cations, so they compare only between sites with like neighbours, and to about 0.03 electron. In our tests such counts followed large changes of a gradient, but not always those of about 10%.", "At Sc1, Sc2, Zn and C, a coarser mesh of k-points may change the gradient by up to a quarter, or by 0.04 × 10²¹ V/m² where it is small.", "The remaining notes are on the crystal's structure and ground state.", "The magnetic order is undecided, since the lowest states are too close to rank with confidence."]}, "run_times": {"this_property": ["r²SCAN single point with electric field gradients, 2 runs (16 atoms, spin-polarised, 800 eV cutoff): 85 s (450 k-points) and 2.2 min (1,083 k-points) on 16 vCPUs (AMD EPYC).", "r²SCAN single point (16 atoms, 450 k-points, spin-polarised): 52 s on 16 vCPUs (AMD EPYC).", "Together these used 71 vCPU-minutes."]}}